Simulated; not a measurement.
{"formula": "Pd8As2Te", "space_group": "C2/m", "property": "relaxed structure and formation energy", "method": {"name": "r²SCAN", "program": "dft", "known_error": "On compounds other than oxides and halides in our tests, it missed measured formation enthalpies by 0.06 eV per atom and volumes by 1.6% on average. Its competing phases and elements may have used any of our builds. Put on one zero, their energies agreed within 0.13 meV per atom in nine of ten, but about one magnetic run in fifty ended in another state."}, "notes": ["A learned potential took the relaxation's first steps, and DFT finished it. No distortion of lower symmetry was looked for, except any that an order of spins or orbitals brings, so the crystal may be unstable against one.", "The values with spin–orbit coupling rest on a further run, with no atom moved. All the others leave it out.", "The hull is built from a list of measured and predicted phases of these elements, in the same method. Most of those were relaxed by a learned potential and then loosely by DFT, which in a few left the potential's cell as it was.", "In our tests the cohesive energies of 22 transition metals missed by 0.4 eV per atom on average, and a compound carries its elements' errors in proportion.", "The states at the Fermi level are averaged over about 0.1 eV.", "A label such as Pd1 counts that element's sites, in the structure's order.", "Our list of phases has no other structure of this formula, so none was compared."], "structure": {"cell": {"a": 14.978, "b": 4.021, "c": 6.37, "beta": 112.43}, "sites": [["Pd", "4i", 0.0924, 0, 0.4634], ["Pd", "4i", 0.176, 0, 0.9539], ["Pd", "4i", 0.3062, 0, 0.6945], ["Pd", "4i", 0.4634, 0, 0.2467], ["As", "4i", 0.3136, 0, 0.3173], ["Te", "2a", 0, 0, 0]], "relaxed_in": "r²SCAN", "before_relaxation": {"source": "a calculated one from the Alexandria database", "space_group": "C2/m", "cell": {"a": 14.884, "b": 4.088, "c": 6.46, "beta": 112.74}, "sites": [["Pd", "4i", 0.0936, 0, 0.466], ["Pd", "4i", 0.176, 0, 0.9533], ["Pd", "4i", 0.3097, 0, 0.7012], ["Pd", "4i", 0.4648, 0, 0.247], ["As", "4i", 0.3136, 0, 0.3203], ["Te", "2a", 0, 0, 0]]}}, "values": {"formation_energy_eV_per_atom": -0.338, "energy_above_hull_meV_per_atom": 24, "cohesive_energy_eV_per_atom": 4.05, "band_gap_eV": 0.0, "states_at_fermi_level_per_eV_per_atom": 0.39, "unenhanced_sommerfeld_coefficient_mJ_per_K2_per_mol_of_atoms": 0.92, "density_g_per_cm3": 10.57, "volume_Å3_per_atom": 16.12, "magnetic_order": "none", "formation_energy_with_spin_orbit_eV_per_atom": -0.331, "band_gap_with_spin_orbit_eV": 0.0, "states_at_fermi_level_with_spin_orbit_per_eV_per_atom": 0.39, "dimensions_of_bonding": 3, "is_polar": false, "nearest_neighbours_Å": {"Pd–As": 2.44, "Pd–Te": 2.73}, "neighbours": {"Pd1": "2 As at 2.54 Å, 1 Te at 2.74 Å and 9 Pd at 2.77 to 3.05 Å", "Pd2": "3 As (1 at 2.44 and 2 at 2.69 Å), 1 Te at 2.76 Å and 8 Pd at 2.83 to 3.00 Å [PdAs₃Te tetrahedron, uneven bonds, angles 97 to 113°]", "Pd3": "3 As (1 at 2.45 and 2 at 2.68 Å) and 6 Pd at 2.92 to 3.00 Å", "Pd4": "1 As at 2.45 Å, 2 Te at 2.73 Å and 7 Pd at 2.77 to 3.05 Å", "As": "9 Pd at 2.44 to 2.69 Å", "Te": "8 Pd (4 at 2.73, 2 at 2.74 and 2 at 2.76 Å) [distorted TePd₈ cube]"}, "lowest_mixture_of_other_formulas": [{"formula": "Pd3As", "space_group": "I-4", "share_of_atoms": 0.636, "formation_energy_eV_per_atom": -0.368, "structure_is_from": "the Materials Project"}, {"formula": "Pd3Te2", "space_group": "R32", "share_of_atoms": 0.227, "formation_energy_eV_per_atom": -0.398, "structure_is_from": "OQMD"}, {"formula": "Pd5As", "space_group": "C2/m", "share_of_atoms": 0.136, "formation_energy_eV_per_atom": -0.273, "structure_is_from": "the Materials Project"}], "energy_above_that_mixture_meV_per_atom": 24}, "notes_on_the_results": {"notes": ["Through its 1 to 3 As and 0 to 2 Te, each Pd shares edges with 2 to 6 Pd, and corners with 16 to 19 Pd (Pd–Te/As–Pd 61 to 180°).", "The formation energy is relative to fcc Pd (ferromagnetic in r²SCAN, unlike the real metal; the moments lower that metal by about 10 meV per Pd atom), black As (not its usual form) and trigonal Te.", "The relaxed crystal is itself among the listed phases, one from Alexandria.", "No lower state came from starting with parallel spins."]}, "run_times": {"relaxation_and_ground_state": ["The learned potential PET-MAD, first guess at the structure, which DFT may not use (11 atoms): 12 s on 4 vCPUs (Intel Xeon).", "r²SCAN single point, 2 runs (11 atoms): 17 s (60 k-points, spin-polarised) and 18 s (200 k-points, light settings) on 4 vCPUs (AMD EPYC).", "r²SCAN single point, 3 runs (11 atoms): from 11 s (200 k-points, spin-polarised, light settings) to 17 s (512 k-points) on 16 vCPUs (AMD EPYC), summing to 40 s.", "r²SCAN relaxation, 2 runs (11 atoms): 16 s (243 k-points, 5 steps) and 21 s (512 k-points, 4 steps) on 16 vCPUs (AMD EPYC).", "r²SCAN single point with band energies (11 atoms, 240 k-points, bands at 372 k-points): 20 s on 16 vCPUs (AMD EPYC).", "r²SCAN single point with density of states (11 atoms, 135 k-points, 1,080-point k-mesh for the density of states): 14 s on 16 vCPUs (AMD EPYC).", "r²SCAN+SOC single point with density of states (11 atoms, 135 k-points, 1,080-point k-mesh for the density of states): 56 s on 16 vCPUs (AMD EPYC).", "Together these used 48 vCPU-minutes."]}}